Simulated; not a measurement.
{"formula": "Cs2UO2Se2", "space_group": "C2/m", "property": "lattice thermal conductivity", "of": {"temperature_K": 600}, "method": {"name": "the phonons' Boltzmann equation with three-phonon, four-phonon and isotope scattering, and wave-like tunnelling between branches, on forces from r²SCAN+rVV10", "program": "The DFT code, phono3py 4.13 and FourPhonon 1.3, with our own scripts for the force constants", "known_error": "In our test of r²SCAN near 300 K on 7 crystals with such strongly damped phonons, it was typically a factor of 1.4 from the measured value, and mostly too low."}, "notes": ["The crystal is taken as perfectly ordered, and any mixing of its elements on one kind of site, as in a solid solution, would usually lower the conductivity, and greatly if their masses differ widely.", "The conductivity is a mean over directions, for the perfect lattice as it is at 0 K, whether or not that survives to this temperature.", "The force constants were fitted to the forces in 206 randomly displaced supercells, with Born charges found by perturbation theory with r²SCAN.", "The strongest bonds set the cubic forces' share, which says little of a loosely held atom.", "The carriers' medians are weighted by the heat that each mode carries, and that of the free path needn't be the product of the other two. These medians follow whichever modes still carry the heat, so more scattering can raise them.", "The carriers' speed along a direction is only its part that way, and the figures that name no direction are of the mean.", "Branches are counted from the lowest at each wavevector.", "The phonons' mesh has 1,710 wavevectors, and a listed mode's share of the heat is that of all its equivalent wavevectors together. The modes nearest Γ also stand for the longer waves that the mesh misses, so their shares, and those of the lowest frequencies, depend on the mesh. The four-phonon rates are sampled at random, so the lifetime and share of a mode that is scattered mostly that way can be far off.", "Tunnelling between branches is in the conductivity, and is left out of the shares of the heat and of the medians.", "Wavevectors q are in the reciprocal axes of the conventional cell.", "The vibrations are calculated without spin–orbit coupling, which can shift them with such heavy atoms.", "The remaining notes are on the crystal's structure and ground state.", "The gap in r²SCAN+rVV10 is typically 20 to 30% too narrow, by our tests.", "With spin–orbit coupling a gap in r²SCAN+rVV10 is usually too narrow, so it needn't be nearer the real one than the gap without."], "caution": "Some of these results are doubtful; see the notes after them.", "values": {"conductivity_W_per_m_K": 0.73, "conductivity_by_axis_W_per_m_K": {"a": 0.67, "b": 1.0, "c": 0.52}, "principal_conductivities_W_per_m_K": [0.5, 0.67, 1.0], "isotopically_pure_conductivity_W_per_m_K": 0.74, "conductivity_in_100_nm_grains_W_per_m_K": 0.64, "conductivity_by_axis_within_one_100_nm_grain_W_per_m_K": {"a": 0.58, "b": 0.93, "c": 0.43}, "frequency_below_which_heat_is_carried_in_100_nm_grains_cm-1": {"50%": 37, "90%": 160}, "percent_of_heat_by_the_lowest_three_branches_in_100_nm_grains": 71, "lattice_thermal_diffusivity_mm2_per_s": 0.53, "isochoric_heat_capacity_MJ_per_m3_K": 1.38, "heat_carriers": {"median_free_path_nm": 6.6, "median_speed_km_per_s": 1.4, "median_lifetime_ps": 4.4, "percent_of_heat_capacity_that_carries_half_the_heat": 2.2}, "heat_carriers_along_the_best_direction": {"median_speed_km_per_s": 1.1, "median_lifetime_ps": 3.2, "percent_of_heat_capacity_that_carries_half_the_heat": 2.5}, "heat_carriers_along_the_worst_direction": {"median_speed_km_per_s": 1.0, "median_lifetime_ps": 6.3, "percent_of_heat_capacity_that_carries_half_the_heat": 0.45}, "frequency_below_which_heat_is_carried_cm-1": {"50%": 33, "90%": 155}, "percent_of_heat_by_frequency_cm-1": {"0 to 20": 29, "20 to 40": 31, "40 to 60": 17, "60 to 80": 7, "80 to 100": 3, "100 to 120": 0, "120 to 140": 0, "140 to 160": 2, "160 to 180": 4, "over 180": 4}, "percent_of_heat_by_branch": {"1": 22, "2": 25, "3": 27, "4": 2, "5": 2, "6": 2, "7 to 21": 18}, "modes_that_carry_the_most_heat": [{"branch": 3, "at": "q = (0, 1/19, 0)", "equivalent_wavevectors": 2, "frequency_cm-1": 13, "speed_km_per_s": 3.1, "lifetime_ps": 49, "percent_of_heat": 2.8}, {"branch": 1, "at": "q = (0, 0, 1/9)", "equivalent_wavevectors": 2, "frequency_cm-1": 7, "speed_km_per_s": 1.2, "lifetime_ps": 220, "percent_of_heat": 2.3}, {"branch": 3, "at": "q = (1/5, 0, 0)", "equivalent_wavevectors": 2, "frequency_cm-1": 15, "speed_km_per_s": 2.7, "lifetime_ps": 36, "percent_of_heat": 1.9}, {"branch": 3, "at": "q = (1/5, 0, −1/9)", "equivalent_wavevectors": 2, "frequency_cm-1": 14, "speed_km_per_s": 2.6, "lifetime_ps": 34, "percent_of_heat": 1.8}, {"branch": 2, "at": "q = (0, 1/19, 1/9)", "equivalent_wavevectors": 4, "frequency_cm-1": 10, "speed_km_per_s": 1.5, "lifetime_ps": 58, "percent_of_heat": 1.5}, {"branch": 3, "at": "q = (0, 0, 1/9)", "equivalent_wavevectors": 2, "frequency_cm-1": 14, "speed_km_per_s": 2.6, "lifetime_ps": 24, "percent_of_heat": 1.2}, {"branch": 3, "at": "q = (1/5, 1/19, −1/9)", "equivalent_wavevectors": 4, "frequency_cm-1": 18, "speed_km_per_s": 2.6, "lifetime_ps": 12, "percent_of_heat": 1.0}, {"branch": 2, "at": "q = (1/5, 1/19, 0)", "equivalent_wavevectors": 4, "frequency_cm-1": 12, "speed_km_per_s": 1.8, "lifetime_ps": 25, "percent_of_heat": 1.0}], "heat_capacity_weighted_anharmonic_linewidth_percent_of_frequency": 5.6, "that_linewidth_without_four_phonon_scattering_percent": 2.8, "cubic_forces_at_classical_thermal_displacements_percent_of_harmonic": 26, "four_phonon_percent_of_heat_carrying_phonons_scattering": 22, "tunnelling_percent_of_conductivity": 13}, "structure": {"cell": {"a": 13.687, "b": 4.272, "c": 8.036, "beta": 119.86}, "sites": [["Cs", "4i", 0.1784, 0, 0.7001], ["U", "2a", 0, 0, 0], ["O", "4i", 0.1475, 0, 0.0634], ["Se", "4i", 0.4581, 0, 0.7366]], "relaxed_in": "r²SCAN+rVV10", "starting_structure": "a guess, made by putting other elements into another crystal's structure, and relaxing or resizing it with learned potentials"}, "ground_state": {"method": "r²SCAN+rVV10", "program": "dft", "energy_above_hull_meV_per_atom": 0, "magnetic_order": "none"}, "notes_on_the_results": {"notes": ["The direction of the lowest principal value lies 8° from the normal to a and b.", "The conductivity would be 51% higher without four-phonon scattering, and 3% lower in the relaxation-time approximation. The rise without four-phonon scattering is more than those collisions' share suggests, partly since it rests on modes with little other scattering, which are sampled coarsely.", "Our own correction for the longest sound waves, which phono3py's mesh samples poorly, gives 8% of the conductivity.", "The grains' walls are taken to scatter every phonon. The conductivity in grains includes 0.10 W/(m K) of tunnelling, which was calculated again with the walls' scattering added to the modes' widths. The values by axis within one grain include tunnelling.", "Tunnelling isn't calculated again for the mean values without four-phonon scattering and with one isotope of each element, but is held at 0.10 W/(m K).", "By the fitted force constants, the lowest optical mode at Γ is 50 cm⁻¹, moving the atoms mostly along b, with 99% of its kinetic energy on Cs; and the lowest mode of the waves that double the cell, at q = (0, 0, 1/2), is 21 cm⁻¹, moving the atoms mostly along a, with 38% of its kinetic energy on U, 32% on Cs and 24% on Se. Under 40 cm⁻¹ the fit can be off by tens of cm⁻¹, and can hide a weak instability. A mode can be low because its atoms are heavy, so these shares needn't show which atom is held most loosely.", "At 600 K its phonons are strongly damped. Heat then also shifts their frequencies, which is left out, and can change the value by a third or more.", "A separate calculation of its harmonic spectrum, by frozen waves, found no imaginary mode at its own wavevectors."]}, "run_times": {"this_property": ["Drawing of randomly displaced supercells: 2 s on 4 vCPUs (AMD EPYC).", "r²SCAN+rVV10 single point, 166 runs: from 5 s (21 atoms, 18 k-points) to 38 s (35 atoms, 18 k-points) on 16 vCPUs, summing to 48 min.", "r²SCAN+rVV10 single point, 44 runs (21 atoms): from 31 s to 45 s (both of those: 12 k-points) on 4 vCPUs (Intel Xeon), summing to 28 min.", "r²SCAN DFPT permittivity and Born charges with their ground state (7 atoms, 120 k-points, 160-point k-mesh for the field's response in a reduced basis, 256-point k-mesh for the sum of the electric susceptibility): 89 s on 16 vCPUs (AMD EPYC).", "phono3py and FourPhonon, phonon Boltzmann transport with three-phonon scattering and randomly sampled four-phonon processes, after a fit of force constants to given forces (7 atoms, 1,710 three-phonon q-points): 5.3 min on 16 vCPUs (Intel Xeon).", "Together these used 16 vCPU-hours."]}}